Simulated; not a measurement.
{"formula": "LaEu2Rh", "space_group": "Cmcm", "property": "relaxed structure and formation energy", "method": {"name": "r²SCAN", "program": "dft", "known_error": "On alloys and other crystals with few anions or none in our tests, it missed measured formation enthalpies by 0.05 eV per atom and volumes by 1.5% on average. Its competing phases and elements may have used any of our builds. Put on one zero, their energies agreed within 0.13 meV per atom in nine of ten, but about one magnetic run in fifty ended in another state."}, "notes": ["A learned potential took the relaxation's first steps, and DFT finished it. No distortion of lower symmetry was looked for, except any that an order of spins or orbitals brings, so the crystal may be unstable against one.", "The hull is built from a list of measured and predicted phases of these elements, in the same method. Most of those were relaxed by a learned potential and then loosely by DFT, which in a few left the potential's cell as it was.", "In our tests the cohesive energies of 22 transition metals missed by 0.4 eV per atom on average, and a compound carries its elements' errors in proportion.", "The states at the Fermi level are averaged over about 0.1 eV.", "Our list of phases has no other structure of this formula, so none was compared.", "r²SCAN puts Eu's filled 4f levels too high, which narrows the gap of a compound of divalent Eu or closes it, and its volume can be 5% too small.", "r²SCAN can choose the wrong magnetic order in a metal."], "values": {"formation_energy_eV_per_atom": -0.406, "energy_above_hull_meV_per_atom": 0, "cohesive_energy_eV_per_atom": 3.84, "band_gap_eV": 0.0, "states_at_fermi_level_per_eV_per_atom": 0.59, "unenhanced_sommerfeld_coefficient_mJ_per_K2_per_mol_of_atoms": 1.39, "density_g_per_cm3": 6.95, "volume_Å3_per_atom": 32.59, "magnetic_order": "antiferromagnetic", "kind_of_order_is_decided_in_this_method": true, "net_moment_μB_per_formula_unit": 0.0, "dimensions_of_bonding": 3, "is_polar": false, "nearest_neighbours_Å": {"La–Rh": 2.69, "Eu–Rh": 3.15}, "neighbours": {"La": "2 Rh at 2.69 Å (96° apart), 10 Eu (4 at 3.87, 2 at 3.90 and 4 at 4.07 Å) and 2 La at 4.00 Å", "Eu": "3 Rh (2 at 3.15 and 1 at 3.35 Å), 5 Eu (1 at 3.51, 2 at 3.63 and 2 at 4.00 Å) and 5 La (2 at 3.87, 1 at 3.90 and 2 at 4.07 Å)", "Rh": "2 La at 2.69 Å (96° apart) and 6 Eu (4 at 3.15 and 2 at 3.35 Å)"}, "shortest_distances_of_other_pairs_Å": {"Rh–Rh": 4.0}, "lowest_mixture_of_other_formulas": [{"formula": "LaRh", "space_group": "P6_3/mmc", "share_of_atoms": 0.5, "formation_energy_eV_per_atom": -0.812, "structure_is_from": "Alexandria"}, {"formula": "Eu", "share_of_atoms": 0.5}], "energy_above_that_mixture_meV_per_atom": 0}, "structure": {"cell": {"a": 3.995, "b": 13.148, "c": 9.926}, "sites": [["La", "4c", 0, 0.0859, 0.25], ["Eu", "8f", 0, 0.3513, 0.0733], ["Rh", "4c", 0, 0.7225, 0.25]], "relaxed_in": "r²SCAN", "before_relaxation": {"source": "a guess, made by putting other elements into another crystal's structure, and relaxing or resizing it with learned potentials", "space_group": "Cmcm", "cell": {"a": 4.008, "b": 12.996, "c": 9.948}, "sites": [["La", "4c", 0, 0.0888, 0.25], ["Eu", "8f", 0, 0.3544, 0.0726], ["Rh", "4c", 0, 0.7284, 0.25]]}}, "notes_on_the_results": {"notes": ["The formation energy is relative to double hcp La, distorted bcc Eu (antiferromagnetic in r²SCAN) and fcc Rh.", "The relaxed crystal is itself among the listed phases, one built by analogy with a form of Ca₂LaRh."]}, "run_times": {"relaxation_and_ground_state": ["The learned potential PET-OMat, first guess at the structure, which DFT may not use (8 atoms): 7 s on 4 vCPUs (AMD EPYC).", "r²SCAN single point, 4 runs (8 atoms, spin-polarised): from 22 s (48 k-points) to 44 s (144 k-points, light settings) on 4 vCPUs (Intel Xeon), summing to 2.1 min.", "r²SCAN single point, 12 runs (spin-polarised): from 13 s (16 atoms, 72 k-points, light settings) to 57 s (8 atoms, 432 k-points) on 16 vCPUs, summing to 5.1 min.", "r²SCAN relaxation, 2 runs (spin-polarised, 5 steps): 35 s (8 atoms, 160 k-points) and 59 s (16 atoms, 168 k-points) on 16 vCPUs (Intel Xeon).", "r²SCAN single point with band energies (16 atoms, 168 k-points, bands at 117 k-points, spin-polarised): 87 s on 16 vCPUs (Intel Xeon).", "Together these used 2.3 vCPU-hours."]}}